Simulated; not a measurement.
{"formula": "Rb3NaPbO4", "space_group": "P2_1/c", "property": "orbital make-up of the electronic states", "method": {"name": "r²SCAN, with Löwdin's projections of the states", "program": "our DFT code", "known_error": "In our tests on 61 crystals, our DFT code and VASP agreed within 0.05 eV on a centre and 1 point on a share nine times in ten, but another choice of orbitals often changes a share by 10 to 60% of itself, and typically moves a centre by 0.1 eV, or by 0.3 for an early metal's d and 0.7 for a metal's p."}, "notes": ["Our DFT code projects the states on free atoms' orbitals, made orthogonal by Löwdin's method, and our own script averages over energy, so counts and shares are approximate.", "A shell's centre is the mean energy of the middle 80% of its filled states, over all its element's atoms, and its marks are the means around their 10% and 90% points. Its count includes its share of the bonds, so a formally empty shell has one too.", "What a shell has below the lowest energy that is counted, as in the 2s bands of N, O and F, is left out, so its count can be short.", "Energies are from the valence-band top, and states are counted down to −12 eV, or −17 for Rb 4p and Pb 6s. A shell may have gaps between its marks, so its centre is a mean and needn't be a level. Weight in a distant band can pull a mark far out, and the centre too.", "The shares of the highest filled and the lowest empty state are means over any states that are degenerate with them. Those within 0.3 eV can differ, since a flatter band nearby can outweigh that state.", "These states are calculated without spin–orbit coupling, which would split Pb 6p and Rb 4p.", "The remaining notes are on the crystal's structure and ground state.", "The gap in r²SCAN is typically 20 to 30% too narrow, by our tests."], "caution": "Some of these results are doubtful; see the notes after them.", "structure": {"cell": {"a": 11.003, "b": 6.65, "c": 11.125, "beta": 111.82}, "sites": [["Rb", "4e", 0.0305, 0.1798, 0.1696], ["Rb", "4e", 0.3172, 0.6201, 0.892], ["Rb", "4e", 0.4578, 0.1097, 0.8137], ["Na", "4e", 0.1244, 0.6194, 0.1094], ["Pb", "4e", 0.2406, 0.1445, 0.9903], ["O", "4e", 0.1043, 0.1222, 0.4529], ["O", "4e", 0.2052, 0.0078, 0.8119], ["O", "4e", 0.2254, 0.5754, 0.6169], ["O", "4e", 0.4293, 0.2385, 0.5562]], "relaxed_in": "r²SCAN", "starting_structure": "a calculated one from the Materials Project"}, "values": {"filled_shells": {"Rb 4p": {"electrons_per_atom": 5.9, "centre_eV": -9.59, "lower_mark_eV": -10.0, "upper_mark_eV": -9.3}, "Pb 6s": {"electrons_per_atom": 1.2, "centre_eV": -7.03, "lower_mark_eV": -16.8, "upper_mark_eV": -5.8}, "Pb 6p": {"electrons_per_atom": 1.1, "centre_eV": -1.85, "lower_mark_eV": -3.3, "upper_mark_eV": -1.7}, "O 2p": {"electrons_per_atom": 5.1, "centre_eV": -0.67, "lower_mark_eV": -2.5, "upper_mark_eV": -0.1}}, "shares_within_0.3_eV_of_the_valence_band_top_percent": {"O 2p": 95, "the rest": 5}, "shares_within_0.3_eV_of_the_conduction_band_bottom_percent": {"O 2p": 35, "Pb 6s": 12, "the rest": 53}, "shares_of_the_highest_filled_state_percent": {"O 2p": 96, "the rest": 4}, "shares_of_the_lowest_empty_state_percent": {"O 2p": 30, "Pb 6s": 11, "the rest": 59}}, "ground_state": {"method": "r²SCAN", "program": "our DFT code", "energy_above_hull_meV_per_atom": 0, "magnetic_order": "none"}, "notes_on_the_results": {"notes": ["The highest energy at which Rb 4p holds most of the states is −9.24 eV, and the next band begins 3.30 eV above that.", "The rest of the states lies in shells that aren't named, such as most elements' outer s, or in no orbital, as between the atoms. At the conduction-band bottom it is so large that the named shells are a poor description. Most metals' empty p shells aren't projected on, so their neighbours' counts and shares take in part of that weight."]}, "run_times": {"this_property": ["Our DFT code, r²SCAN single point with density of states (36 atoms, 36 k-points, 324-point k-mesh for the density of states): 2.1 min on 16 vCPUs (AMD EPYC)."]}}